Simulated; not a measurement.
{"formula": "Ag2CuGeSe4", "space_group": "I-4", "property": "electric field gradients and quadrupole couplings", "method": {"name": "r²SCAN", "program": "dft", "known_error": "In our tests on 74 crystals, 83 quadrupole couplings of various elements lay typically 10% from the measured ones, and within 25% four times in five, though small ones can be far off."}, "notes": ["The gradients are for atoms at rest. Vzz is the tensor's principal value of largest size. A coupling is the size of eQVzz/h, for the isotope's tabulated quadrupole moment Q (Stone, IAEA, INDC(NDS)-0833, 2021). A site's number counts its element's sites in the structure's order."], "caution": "Some of these results are doubtful; see the notes after them.", "values": {"sites": {"Ag1": {"Vzz_1e21_V_per_m2": 1.23, "asymmetry": 0.0}, "Ag2": {"Vzz_1e21_V_per_m2": 5.3, "asymmetry": 0.0}, "Cu": {"Vzz_1e21_V_per_m2": -0.79, "asymmetry": 0.0, "Vzz_axis": "along c", "isotope": "63Cu", "quadrupole_coupling_size_MHz": 4.21, "highest_NQR_line_MHz": 2.11}, "Ge": {"Vzz_1e21_V_per_m2": -0.01}, "Se": {"Vzz_1e21_V_per_m2": 27.9, "asymmetry": 0.08}}}, "structure": {"cell": {"a": 5.906, "c": 11.005}, "sites": [["Ag", "2a", 0, 0, 0], ["Ag", "2c", 0, 0.5, 0.25], ["Cu", "2b", 0, 0, 0.5], ["Ge", "2d", 0, 0.5, 0.75], ["Se", "8g", 0.2162, 0.2512, 0.6235]], "relaxed_in": "r²SCAN", "starting_structure": "a calculated one from the Alexandria database"}, "ground_state": {"method": "r²SCAN", "program": "dft", "energy_above_hull_meV_per_atom": 19, "magnetic_order": "none"}, "notes_on_the_results": {"notes": ["By Löwdin's projections, Cu's d orbitals hold 9.70 electrons, and dxy + dx²−y² − (dxz + dyz)/2 − dz² is −0.01, with z along the axis of Vzz. These counts move charge from anions to cations, so they compare only between sites with like neighbours, and to about 0.03 electron. A positive imbalance makes Vzz more positive, but uneven p orbitals, which aren't counted, often outweigh it.", "At Ag1, Ag2, Ge and Se, a coarser mesh of k-points may change the gradient by up to a quarter, or by 0.04 × 10²¹ V/m² where it is small.", "At Ge the asymmetry comes out as 0.00, and 73Ge's coupling and highest NQR line as 0.04 and 0.007 MHz. Only Vzz is given as a value, and it shows only that the gradient is near zero, since in a metal so small a one may be mostly the k-mesh's noise."]}, "run_times": {"this_property": ["r²SCAN single point with electric field gradients, 2 runs (8 atoms): 21 s (972 k-points) and 34 s (2,000 k-points) on 16 vCPUs (AMD EPYC).", "r²SCAN single point (8 atoms, 432 k-points): 46 s on 4 vCPUs (AMD EPYC).", "Together these used 18 vCPU-minutes."]}}